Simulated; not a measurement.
{"formula": "CoSe2", "space_group": "Pa-3", "property": "relaxed structure and ground state", "method": {"name": "r²SCAN+D3", "program": "dft", "in_general": "The crystal is relaxed with density functional theory in a plane-wave PAW code, using r²SCAN+D3, with spin. That is r²SCAN, a meta-GGA functional, with the D3(BJ) correction for dispersion forces. DFT starts from a learned potential's guess (PET-MAD or PET-OMat) where that lies near the starting structure, and from the starting structure too where the guess goes far. A few collinear magnetic orders are tried wherever a moment survives, and the relaxation keeps the starting symmetry unless such an order lowers it. All this is at 0 K, for perfectly ordered crystals, without zero-point energy, spin–orbit coupling or a Hubbard U. D3 adds an attraction between pairs of atoms, whose strength goes by their elements and their numbers of neighbours. It is used with Becke–Johnson damping and without its three-body term. D4 has one, but its pair terms differ too, since they depend on charges and have other fitted numbers. In the binding between layers, chains or molecules, that difference outweighed the triples in about half of 38 crystals that we compared. For some elements the pairs' strength can change abruptly with the number of neighbours, which put steps of up to 75 meV per atom in the energies of their measured crystals as we scaled the cells. Such steps turned up with Cr, Mn, Fe, Co, Ni, Ge, Mo, Tc, Ru, Pd, In, Sn, W, Re, Tl and Pb, though seldom with some of them.", "caveats": ["In our tests, without D3, r²SCAN made most magnetic metals' net moments too large, a few by over half. A weak moment can be several times too large, and even a large one may not be real.", "The ground state's runs didn't search the filling of the open d or f shell, so a state of lower energy, perhaps with a gap, may have been missed."]}, "notes": ["The Co ions lie on a symmetry axis with their d level partly filled, and no run started from a Jahn–Teller distortion that alternates from ion to ion. So r²SCAN+D3 could have missed a gap that needs such a distortion, or an order of the orbitals or charges.", "In our tests, without D3, r²SCAN made most magnetic metals' net moments too large, a few by over half. A weak moment can be several times too large, and even a large one may not be real.", "The dispersion term of r²SCAN+D3 can change abruptly with an atom's number of neighbours. As we scaled measured crystals' cells, this put steps of up to 15 meV per atom in the energies of some with Co. We didn't check this crystal or its elements' references for such a step. One could make its cell and energy wrong."], "structure": {"cell": {"a": 5.842}, "sites": [["Co", "4a", 0, 0, 0], ["Se", "8c", 0.3799, 0.3799, 0.3799]], "relaxed_in": "r²SCAN+D3", "starting_structure": "a measured one from the Crystallography Open Database", "before_relaxation": {"space_group": "Pa-3", "cell": {"a": 5.859}, "sites": [["Co", "4a", 0, 0, 0], ["Se", "8c", 0.3795, 0.3795, 0.3795]]}}, "values": {"volume_Å3_per_atom": 16.62, "density_g_per_cm3": 7.22, "formation_energy_eV_per_atom": -0.363, "band_gap_eV": 0.0, "magnetic_order": "ferromagnetic", "net_spin_moment_μB_per_formula_unit": 1.0, "largest_atomic_spin_moment_μB": 1.09}, "measured": ["Measured at an unlisted temperature: a = 5.859 Å (Acta Chemica Scandinavica, 1969; COD 9012536). The relaxed volume is 0.9% smaller. In the measured cell, the relaxed fractional coordinates put every atom within 0.01 Å of its measured place."], "notes_on_the_results": {"notes": ["Relaxed CoSe₂: space group Pa-3, 12 atoms in the primitive cell, 16.62 Å³ per atom, 7.22 g/cm³", "Neighbours: Co has 6 Se at 2.43 Å [CoSe₆ octahedron, angles 85 to 95°]. Se has 1 Se at 2.43 Å and 3 Co at 2.43 Å.", "Formation energy: −0.363 eV per atom, from ferromagnetic fcc Co (space group Fm-3m; r²SCAN+D3 puts this form 24 meV per atom lower than hcp Co) and trigonal Se (space group P3_121).", "Magnetism: ferromagnetic, with a net moment of 1.00 μB per formula unit (μ₀M = 0.233 T). The moments within atomic spheres, whose radii are about 0.4 of each atom's shortest bond and so grow with it, are Co 1.09 μB.", "This is the lowest state found from 13 collinear starts. On the structure relaxed from parallel spins, rougher runs with fewer k-points give the states these energies in meV per Co, by the share of Co–Co pairs that are opposed: parallel, 0; 1/4 at 4.13 Å and half at 5.84 Å, +52; 1/3 at 4.13 Å and 1/3 at 5.84 Å, +61; half at 4.13 Å and 2/3 at 5.84 Å, +90. With each relaxed and with the full k-points, the best other state of short period (2/3 at 4.13 Å and none at 5.84 Å) lies 99 meV per Co higher. An order that turns over less often, as with two layers up and two down, or unevenly, as with one spin in four, lies closer to parallel spins, at +52 meV per Co with the full k-points, but isn't counted as the best other state. The list leaves out further states, from +103 up.", "Band gap (r²SCAN+D3): none, as the valence and conduction bands overlap, by at least 0.38 eV. The density of states at the Fermi level, averaged over about 0.1 eV, is 0.28 per eV per atom. Its spin polarisation is 96%, in favour of the majority spin. It isn't a half-metal: the minority spin has a gap of 0.92 eV, but the Fermi level lies 0.08 eV above it."]}, "run_times": {"this_calculation": ["r²SCAN+D3 single point, 6 runs (12 atoms): from 8 s (54 k-points, spin-polarised) to 33 s (432 k-points, spin-polarised) on 4 vCPUs, summing to 1.7 min.", "r²SCAN+D3 single point, 12 runs (spin-polarised): from 10 s (24 atoms, 4×4×4 k-mesh, light settings) to 87 s (24 atoms, 128 k-points, light settings) on 16 vCPUs, summing to 6.3 min.", "r²SCAN+D3 relaxation, 5 runs (spin-polarised): from 10 s (12 atoms, 250 k-points, 5 steps) to 1.8 min (24 atoms, 216 k-points, 5 steps) on 16 vCPUs, summing to 4.6 min.", "r²SCAN+D3 single point (12 atoms, 128 k-points, spin-polarised, light settings): 18 s on 16 vCPUs (AMD EPYC).", "r²SCAN+D3 single point with band energies, 4 runs (12 atoms, 432 k-points, spin-polarised): from 7 s (bands at 14 k-points) to 61 s (bands at 227 k-points) on 16 vCPUs, summing to 95 s.", "r²SCAN+D3 single point with band energies (12 atoms, 432 k-points, bands at 2 k-points, spin-polarised): 24 s on 4 vCPUs (AMD EPYC).", "s-dftd3, D3 dispersion energies at several volumes (12 atoms): 1 s on 4 vCPUs (Intel Xeon).", "Together these used 3.6 vCPU-hours."]}}